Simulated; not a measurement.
{"formula": "NaBaScF6", "space_group": "P-31c", "property": "Bader charges", "method": {"name": "r²SCAN, with Bader's analysis of the density", "program": "our DFT code", "known_error": "In our tests on over 100 crystals, our DFT code's and VASP's mean charges of an element differed by 0.01 e in the median, and by about 0.3 e at most, in perchlorates, where our DFT code's match a calculation with all the electrons."}, "notes": ["A Bader charge is not an oxidation state: in a salt it's usually smaller, and in an alloy it also counts how the atoms share the space.", "Our own script averages the atoms' charges, and gives any maximum of the density on a bond between two like atoms of a non-metal or metalloid to those atoms.", "The remaining notes are on the crystal's structure and ground state.", "The gap of a halide in r²SCAN is typically 25 to 35% too narrow, by our tests."], "values": {"mean_charges_e": {"Na": 0.9, "Ba": 1.77, "Sc": 2.24, "F": -0.82}, "mean_basin_volumes_Å3": {"Na": 7.9, "Ba": 26.7, "Sc": 8.1, "F": 17.8}}, "structure": {"cell": {"a": 5.689, "c": 10.902}, "sites": [["Na", "2c", "1/3", "2/3", 0.25], ["Ba", "2b", 0, 0, 0], ["Sc", "2d", "2/3", "1/3", 0.25], ["F", "12i", 0.0327, 0.3823, 0.6451]], "relaxed_in": "r²SCAN", "starting_structure": "a calculated one from the Alexandria database"}, "ground_state": {"method": "r²SCAN", "program": "our DFT code", "energy_above_hull_meV_per_atom": 39, "magnetic_order": "none"}, "notes_on_the_results": {"notes": ["The basins leave out 2% of the cell, where the density is under 0.001 electrons per bohr³."]}, "run_times": {"this_property": ["Our DFT code, r²SCAN single point with Bader charges (18 atoms, 196 k-points): 33 s on 4 vCPUs (Intel Xeon)."]}}